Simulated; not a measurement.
{"formula": "Ba2AgN", "space_group": "R3m", "property": "spin–orbit splittings at the band edges", "method": {"name": "r²SCAN with spin–orbit coupling", "program": "dft", "known_error": "In our tests on 11 semiconductors with no atom heavier than tellurium, r²SCAN's split-off energies were typically 5% under the measured ones (in Carrier and Wei, arXiv:cond-mat/0403409), while its gaps are usually too narrow, and its spin splittings have had only one test against measurement (Sakano et al., arXiv:1205.3005)."}, "notes": ["The bands, and so the gap, were made self-consistent with spin–orbit coupling, with no atom moved.", "Coordinates of k are in the reciprocal axes of the conventional cell."], "caution": "The crystal's structure or ground state is in some doubt; see the notes after the results.", "values": {"r²SCAN_gap_without_the_coupling_eV": 0.72, "r²SCAN_gap_with_the_coupling_eV": 0.66, "valence_top_at": "near k = (0.3, 0.3, 1.5)", "conduction_bottom_at": "zone-boundary point k = (0, 0, 1.5)", "valence_spin_splitting_meV": 110, "conduction_spin_splitting_meV": 0, "conduction_spin_splitting_coefficient_α_eV_Å": "under 0.05"}, "structure": {"cell": {"a": 3.997, "c": 24.485}, "sites": [["Ba", "3a", 0, 0, 0], ["Ba", "3a", 0, 0, 0.2113], ["Ag", "3a", 0, 0, 0.4394], ["N", "3a", 0, 0, 0.606]], "relaxed_in": "r²SCAN+rVV10", "starting_structure": "a calculated one from the Alexandria database"}, "ground_state": {"method": "r²SCAN+rVV10", "program": "dft", "energy_above_hull_meV_per_atom": 82, "magnetic_order": "none"}, "notes_on_the_results": {"notes": ["Without the coupling, neither edge is a threefold level that lies clear of the other bands, so no split-off energy is given.", "Spins at the valence edge: the band's two branches lie 112 meV apart. The edge is a valley away from the k-points at which time reversal makes them meet, so it has no linear coefficient. Of such points the band comes nearest to the edge at the zone-boundary point k = (0, 0.5, 1), 136 meV lower, near which its branches part by 2αk, with α of 0.34 eV Å along [1 0 0], 0.26 along [1 2 −3], and next to nothing at right angles to both.", "Spins at the conduction edge: the band's two branches lie within 1 meV of each other. Near the zone-boundary point k = (0, 0, 1.5) they have no splitting that is linear in k, or one with a coefficient under 0.05 eV Å. The fit gives about 0.008, which is too small to be resolved here.", "The remaining notes are on the crystal's structure and ground state.", "At its size, the gap in r²SCAN+rVV10 is typically 20 to 40% too narrow, by our tests, and can be under half the real one."]}, "run_times": {"this_property": ["r²SCAN single point, 2 runs (4 atoms): 6 s (100 k-points) and 10 s (392 k-points) on 4 vCPUs (AMD EPYC).", "r²SCAN single point with band energies, 3 runs (4 atoms, 242 k-points): from 10 s (bands at 63 k-points) to 16 s (bands at 151 k-points) on 4 vCPUs (AMD EPYC), summing to 36 s.", "r²SCAN+SOC single point with band energies (4 atoms, 196 k-points, with a search for the band edges over many further k-points): 12 s on 16 vCPUs (AMD EPYC).", "Together these used 6.7 vCPU-minutes."]}}